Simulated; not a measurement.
{"formula": "BaMg3", "space_group": "Fm-3m", "property": "orbital make-up of the electronic states", "method": {"name": "r²SCAN, with Löwdin's projections of the states", "program": "our DFT code", "known_error": "In our tests on 61 crystals, our DFT code and VASP agreed within 0.05 eV on a centre and 1 point on a share nine times in ten, but another choice of orbitals often changes a share by 10 to 60% of itself, and typically moves a centre by 0.1 eV, or by 0.3 for an early metal's d and 0.7 for a metal's p."}, "notes": ["Our DFT code projects the states on free atoms' orbitals, made orthogonal by Löwdin's method, and our own script averages over energy, so counts and shares are approximate.", "A shell's centre is the mean energy of the middle 80% of its filled states, over all its element's atoms, and its marks are the means around their 10% and 90% points. Its count includes its share of the bonds, so a formally empty shell has one too.", "Energies are from the Fermi level, and states are counted down to −17 eV. A shell may have gaps between its marks, so its centre is a mean and needn't be a level. Weight in a distant band can pull a mark far out, and the centre too.", "Densities of states are of both spins, and are converged to about 5%, except beside narrow peaks and in dips. Those at the Fermi level are averaged over about 0.1 eV, so beside a steep edge they take in its tail.", "The empty d shell of Ba is projected on for the shares, and not for the counts.", "The d shell of Ba is wide enough to take in part of the neighbours' states, so its weight at the Fermi level can be too high.", "These states are calculated without spin–orbit coupling, which would split Ba 5p."], "caution": "Some of these results are doubtful; see the notes after them.", "structure": {"cell": {"a": 7.871}, "sites": [["Ba", "4a", 0, 0, 0], ["Mg", "4b", 0.5, 0.5, 0.5], ["Mg", "8c", 0.25, 0.25, 0.25]], "relaxed_in": "r²SCAN", "starting_structure": "a calculated one from the Alexandria database"}, "values": {"filled_shells": {"Ba 5p": {"electrons_per_atom": 6.0, "centre_eV": -13.65, "lower_mark_eV": -13.7, "upper_mark_eV": -13.6}}, "states_at_the_fermi_level_per_eV_per_atom": 0.62, "mean_states_per_eV_per_atom_in_ranges_from_the_fermi_level": {"−1.5 to 0 eV": 0.55, "−0.3 to 0 eV": 1.08, "0 to 0.3 eV": 0.38, "0 to 1.5 eV": 0.38}, "shares_at_the_fermi_level_percent": {"Ba 5d": 53, "the rest": 47}, "states_at_the_fermi_level_per_eV_per_atom_of_its_element": {"Ba 5d": 1.32}}, "ground_state": {"method": "r²SCAN", "program": "our DFT code", "energy_above_hull_meV_per_atom": 82, "magnetic_order": "none"}, "notes_on_the_results": {"notes": ["Within 1.5 eV of the Fermi level the density of states, per eV and atom and averaged over about 0.1 eV, is highest (1.30) at −0.25 eV. It stays above half of that from −0.42 to −0.03 eV. Within 1.5 eV of the Fermi level it is lowest (0.24) at +1.20 eV.", "The rest of the states lies in shells that aren't named, such as most elements' outer s, or in no orbital, as between the atoms. At the Fermi level it is so large that the named shells are a poor description. Most metals' empty p shells aren't projected on, so their neighbours' counts and shares take in part of that weight.", "The remaining notes are on the crystal's structure and ground state.", "Another structure of this formula, one from Alexandria in space group Cmcm, lies 10 meV per atom below the crystal."]}, "run_times": {"this_property": ["Our DFT code, r²SCAN single point with density of states, 2 runs (4 atoms, 8×8×8 k-mesh, 15×15×15 k-mesh for the density of states): 12 s each on 4 vCPUs (AMD EPYC).", "Of these, the runs added for the analysis of the shells (methods run: r²SCAN) used 48 vCPU-seconds.", "Of these, the runs added for the analysis of the Fermi level (methods run: r²SCAN) used 48 vCPU-seconds.", "A calculation may also rest on runs that weren't added for it."]}}